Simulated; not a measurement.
{"formula": "EuCuScS3", "space_group": "Cmcm", "property": "refractive index and optical absorption", "method": {"name": "r²SCAN by independent particles, moved to HSE06's gap, without excitons, local fields, phonons or spin–orbit coupling", "program": "dft", "known_error": "We have no test on magnets, and in our tests on 54 other crystals with direct gaps over 1.2 eV, it missed the refractive index measured below the gap by 3% on average."}, "notes": ["The onsets share the error of HSE06's gap. In our tests on three rock-salt chalcogenides of divalent europium, HSE06's gap was 1 to 1.5 eV narrower than the measured one, and we have no test on its other compounds.", "Coordinates of k are in the reciprocal axes of the conventional cell.", "The remaining notes are on the crystal's structure and ground state.", "r²SCAN can make the volume of a compound of divalent Eu 5% too small.", "r²SCAN puts europium's filled 4f states too high, so the real gap may be much wider than r²SCAN's.", "r²SCAN can choose the wrong magnetic order, or give one to a crystal that really has none."], "caution": "Some of these results are doubtful; see the notes after them.", "values": {"refractive_index_at_long_wavelengths": 2.84, "electronic_permittivity": 8.09, "refractive_index_at_589_nm": 2.67, "refractive_index_at_589_nm_by_polarisation": {"along a": 2.46, "along b": 2.82, "along c": 2.75}, "birefringence_at_long_wavelengths": 0.262, "birefringence_at_589_nm": 0.361, "abbe_number": null, "onset_of_direct_absorption_at_1_per_μm_eV": 1.43, "onset_above_band_gap_eV": 0.03, "onset_of_direct_absorption_at_10_per_μm_eV": 1.58, "direct_absorption_at_589_nm_per_μm": 13, "efficiency_of_an_ideal_solar_cell_0.5_μm_thick_by_direct_absorption_percent": 31.9}, "structure": {"cell": {"a": 3.804, "b": 12.679, "c": 9.71}, "sites": [["Eu", "4c", 0, 0.2503, 0.25], ["Cu", "4c", 0, 0.5273, 0.25], ["Sc", "4a", 0, 0, 0], ["S", "4c", 0, 0.9239, 0.25], ["S", "8f", 0, 0.3653, 0.5607]], "relaxed_in": "r²SCAN", "starting_structure": "a calculated one from the Open Quantum Materials Database"}, "ground_state": {"method": "r²SCAN", "program": "dft", "energy_above_hull_meV_per_atom": 0, "magnetic_order": "antiferromagnetic", "kind_of_order_is_decided_in_this_method": false}, "notes_on_the_results": {"notes": ["Every transition is moved up by 1.27 eV, which makes the least direct gap 1.43 eV, as in HSE06. The band gap in HSE06 is 1.40 eV, and without phonons nothing is absorbed between the two.", "The transition across r²SCAN's least direct gap, at the zone-boundary point k = (0, 1, 0), is weak: its Kane energy 2|p|²/m is 0.02 eV, as a mean over polarisations (0.06 along a, 0.00 along b and 0.01 along c). That is summed over the 2 transitions within about 0.03 eV of the lowest. The first transition at that point whose mean Kane energy is 1 eV or more lies 2.78 eV higher.", "Some polarisation reaches 1 per μm at 1.43 eV, and at 1.53 eV all of them do, a spread of 0.10 eV. By axis, it is first reached at 1.43 eV along a, 1.48 eV along b and 1.53 eV along c.", "Up to 8 eV, the mean ε₂, smoothed by 0.1 eV, has peaks of 5.4 at 1.7 eV, 10 at 4.4 eV and 7.6 at 6.4 eV.", "Light of 589 nm lies above the direct gap, so the index there is the real part of a complex one, which we haven't tested and which can change fast with the wavelength. The mean index doesn't rise from 656 nm to 486, where it is 2.73 and 2.65, so it has no Abbe number.", "Sunlight (AM1.5G) offers 33.0 mA/cm² above the band gap of 1.40 eV, of which a film 500 nm thick on a mirror, with no reflection at its front, absorbs 31.5. With only the radiative loss of a perfect absorber with that gap, a film's efficiency would be 31.9%. That is as uncertain as the absorption near the edge.", "The shift exceeds the gap that it corrects, so the strength of the absorption near the edge is uncertain. Where that absorption is strong, the index is uncertain too, even at long wavelengths. In a magnet one shift for all transitions is crude, and those within an ion's own shell, which colour many such crystals, are missing. r²SCAN misplaces the f levels of Eu, so the transitions from or to them are unreliable.", "The remaining notes are on the crystal's structure and ground state.", "The magnetic order is undecided, since the lowest states are too close to rank with confidence."]}, "run_times": {"this_property": ["HSE06 single point with band energies (12 atoms, 48 k-points, bands at 2 k-points, spin-polarised): 83 s on 16 vCPUs (Intel Xeon).", "r²SCAN single point with independent-particle optics (12 atoms, 160 k-points, 40-point k-mesh for the optics, 145 bands, k·p interpolation between the k-points, spin-polarised): 2.1 min on 4 vCPUs (AMD EPYC).", "r²SCAN single point with independent-particle optics (12 atoms, 160 k-points, 1 k-point for the optics, 49 empty bands, spin-polarised): 4.4 min on 4 vCPUs (Intel Xeon).", "Together these used 48 vCPU-minutes."]}}